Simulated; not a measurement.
{"formula": "Li4(BH4)(NH2)3", "space_group": "I2_13", "property": "refractive index and optical absorption", "method": {"name": "r²SCAN by independent particles, moved to HSE06's gap, without excitons, local fields, phonons or spin–orbit coupling", "program": "dft", "known_error": "In our tests on 54 crystals with direct gaps over 1.2 eV, it missed the refractive index measured below the gap by 3% on average, while Abbe numbers were about a quarter too high, and absorption near the edge was often only half the measured."}, "notes": ["The remaining notes are on the crystal's structure and ground state.", "The gap in r²SCAN is typically 20 to 30% too narrow, by our tests."], "caution": "The crystal's structure or ground state is in some doubt; see the notes after the results.", "structure": {"cell": {"a": 10.472}, "sites": [["Li", "8a", 0.267, 0.267, 0.267], ["Li", "12b", 0.7304, 0, 0.25], ["Li", "12b", 0.9676, 0, 0.25], ["B", "8a", 0.1385, 0.1385, 0.1385], ["N", "24c", 0.1104, 0.3675, 0.8475], ["H", "8a", 0.0713, 0.0713, 0.0713], ["H", "24c", 0.0547, 0.4468, 0.8568], ["H", "24c", 0.0721, 0.3346, 0.3689], ["H", "24c", 0.1056, 0.1324, 0.2501]], "relaxed_in": "r²SCAN", "starting_structure": "a measured one from the Crystallography Open Database"}, "values": {"refractive_index_at_long_wavelengths": 1.58, "electronic_permittivity": 2.49, "refractive_index_at_589_nm": 1.59, "abbe_number": 47, "onset_of_direct_absorption_at_1_per_μm_eV": 5.47, "onset_above_band_gap_eV": 0.24, "onset_of_direct_absorption_at_10_per_μm_eV": 6.76, "direct_absorption_at_589_nm_per_μm": 0, "efficiency_of_an_ideal_solar_cell_0.5_μm_thick_by_direct_absorption_percent": 0.0}, "ground_state": {"method": "r²SCAN", "program": "dft", "energy_above_hull_meV_per_atom": 5, "magnetic_order": "none"}, "notes_on_the_results": {"notes": ["Every transition is moved up by 0.99 eV, which makes the least direct gap 5.30 eV, as in HSE06. The band gap in HSE06 is 5.23 eV, and without phonons nothing is absorbed between the two.", "The transition across r²SCAN's least direct gap, at Γ, is weak: its Kane energy 2|p|²/m is 0.47 eV, as a mean over polarisations. That is summed over the 3 transitions within about 0.03 eV of the lowest. The first transition at that point whose mean Kane energy is 1 eV or more lies 0.19 eV higher.", "Up to 12 eV, the mean ε₂, smoothed, has a peak of 3.0 at 10.5 eV.", "The onsets share the error of HSE06's gap. In our tests on crystals other than halides to which it gave 4 to 6 eV, HSE06 missed 14 measured band gaps by 0.4 eV on average, nearly always too narrow, and 28 edges of absorption by as much, either way.", "The remaining notes are on the crystal's structure and ground state.", "Its volume ends 6% smaller than in the measured structure from which it began, which is beyond the usual error."]}, "run_times": {"this_property": ["HSE06 single point with band energies (72 atoms, 2×2×2 k-mesh, bands at 1 k-point): 25 s on 16 vCPUs (AMD EPYC).", "r²SCAN single point with independent-particle optics (72 atoms, 3×3×3 k-mesh, 154 empty bands): 5.6 min on 4 vCPUs (AMD EPYC).", "r²SCAN single point with independent-particle optics (72 atoms, 3×3×3 k-mesh, 1 k-point for the optics, 102 empty bands): 13 s on 16 vCPUs (AMD EPYC).", "Together these used 33 vCPU-minutes."]}}